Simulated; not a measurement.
{"material": "amorphous SiO₂/largely crystalline HfO₂ with an oxide layer of 75% Ho and 25% Ce", "family": "dipole layers between amorphous silica and largely crystalline hafnia", "design": {"dopant": "Ho", "codopant": "Ce", "share": 25}, "added_cations_1e14_per_cm2": {"Ce": 1.81, "Ho": 5.44}, "method": "Learned potentials made this structure. NEP89 quenched the two films, and PET-MAD relaxed them, and then, with every mass set to 25 u, melted the middle of the stack at 5000 K, held it at 3200 K for 4.5 ps, cooled it to 1400 K in 9 ps and then to 100 K, and relaxed it. r²SCAN in our DFT code at 500 eV (PAW, Γ point, dipole correction) then relaxed it for up to 12 steps, towards 0.12 eV/Å. Atoms tagged 0 stayed where the potentials put them, and those tagged 2 moved as one body. The undoped stacks' and crystalline oxides' values were calculated beforehand in our DFT code, with the same PAW files. A threshold shift is the vacuum step of a blank, which is the same stack with a layer of HfO₂, less this stack's. The learned potential is poor for open 4f shells, so it melted Y in place of Ho, and only the DFT relaxation tells the two apart. There Ho is trivalent, with its 4f electrons held in the core, so their levels are left out of the gap.", "check_against_measurements": "This method missed its check: for six elements, differences between mean shifts were 0.32 V off, where 0.25 was allowed and predicting no change gives 0.44. That supports a large change's direction, and not its size. The other quantities are unchecked. No measured shift was compared for Ce. No measured shift was compared for Ho.", "limits": "There is no silicon channel, gate metal or fixed charge, and the layer was put at the interface by hand. The potentials have no explicit long-range electrostatics. PET-MAD's energies favour large dipoles more than r²SCAN's do, so it probably exaggerates differences between layers. The slab's free faces can set its gap. The melt's height is fixed by an assumed volume for each oxide, which the added thickness mostly repeats.", "note": "This is one small glass. Its step scatters from glass to glass by 0.6 to 1.2 V, depending on the layer, so only the mean of many is a prediction. A state's shares are as our DFT code divides it among the atoms, and another division would give other shares.", "caution": "Some of these results are doubtful; see the notes after them.", "zero_of_the_shifts": "The blank only adds HfO₂ to HfO₂, which should shift nothing, yet its vacuum step lies 0.26 ± 0.05 V from that of the stack with no layer, for an unknown cause. So the zero of these shifts is unsure by about that much, and those from the blank were mostly more negative than the measured ones.", "threshold_shift_of_all_cells_V": {"mean": -0.411, "standard_error": 0.067, "cells": 126, "mean_from_the_stack_with_no_layer": -0.133}, "r2SCAN": {"vacuum_step_hafnia_less_silica_eV": -1.456, "slab_gap_eV": 1.164, "highest_filled_state_shares": {"O": 0.94, "Si": 0.01, "Hf": 0.02, "Ho": 0.02, "Ce": 0.01}, "lowest_empty_state_shares": {"O": 0.03, "Si": 0.0, "Hf": 0.0, "Ho": 0.0, "Ce": 0.96}, "threshold_shift_V": -0.204, "largest_force_left_eV_per_angstrom": 0.452, "dopants": {"Ce": {"effective_coordination_number": 4.42, "oxygen_bond_angstrom": 2.198, "share_of_its_oxygens_on_Si": 0.8, "share_of_its_oxygens_on_Hf": 0.3}, "Ho": {"effective_coordination_number": 5.37, "oxygen_bond_angstrom": 2.249, "share_of_its_oxygens_on_Si": 0.48, "share_of_its_oxygens_on_Hf": 0.67}}, "Si_O_Si_bridges": 40, "oxygens_on_one_Si": 16, "O_O_bonds": 0}, "structure_from_the_learned_potentials": {"cell_angstrom": [10.5, 10.5, 29.0], "elements": "O O O O O O Si O O O O Si O Si O O O O O O Si Si O O O Si O O Si Si O O Si O O O Si Si O O O Si O Si O Si O O O O O Si Si Si O O Si Si O Si O Si O Si O O O Si O O O Si O Hf Hf O O Hf O Hf Hf O O Hf O O Hf O O O O O Hf Hf Hf O O O O O O Hf O Hf O O O Hf O Hf O Hf Hf Hf O O Hf O O O O O O Hf O O O O O O O O Hf O O O Hf Hf O O Hf Hf O O O Ho Ho Ce O Ce Ho Ho O O Ho O O O O O Ho O O O O", "tags": "011100101001001010101011100101000010110010110100011001110010010011011101122211221122222221111111222122221222111221111121211112221121122121222111111111111111111111111", "positions_angstrom": [[5.513, 0.102, 5.517], [10.119, 0.69, 10.022], [0.774, 6.576, 13.554], [6.429, 6.961, 10.052], [1.048, 9.253, 6.28], [4.401, 6.578, 8.405], [4.365, 3.507, 9.657], [0.268, 1.223, 5.476], [4.776, 0.69, 12.313], [9.171, 1.807, 7.462], [7.974, 6.078, 5.348], [5.875, 1.202, 11.249], [6.774, 4.021, 6.326], [9.333, 6.546, 8.089], [5.486, 9.288, 13.847], [2.059, 8.61, 8.594], [8.243, 8.608, 10.984], [5.366, 3.629, 8.408], [9.212, 6.621, 9.663], [2.837, 3.448, 8.967], [5.176, 7.645, 9.334], [8.251, 4.642, 6.126], [4.278, 4.58, 10.887], [8.061, 6.024, 11.824], [7.269, 1.48, 12.064], [6.03, 10.327, 8.531], [4.247, 4.987, 6.363], [6.336, 0.137, 10.079], [10.263, 1.562, 8.614], [2.46, 8.653, 10.155], [8.074, 7.434, 7.535], [4.642, 2.486, 6.109], [9.298, 1.867, 5.842], [9.106, 3.44, 5.404], [0.406, 0.057, 12.494], [2.879, 0.58, 6.016], [4.943, 0.353, 13.891], [1.932, 7.313, 12.675], [4.71, 0.629, 7.99], [7.489, 8.835, 5.421], [1.661, 2.041, 11.068], [4.408, 0.924, 6.4], [2.495, 8.576, 13.506], [3.423, 4.481, 15.087], [7.22, 0.104, 7.477], [3.135, 4.817, 12.023], [5.75, 8.758, 8.294], [9.016, 5.047, 7.515], [2.831, 7.26, 6.46], [1.728, 4.527, 11.165], [2.173, 10.171, 10.57], [1.318, 0.357, 6.396], [1.547, 7.996, 7.187], [1.578, 3.31, 10.059], [3.227, 6.368, 12.428], [1.52, 7.751, 11.143], [7.268, 7.373, 6.101], [4.265, 6.544, 6.783], [6.666, 7.024, 15.32], [5.257, 3.793, 6.795], [1.049, 0.831, 7.933], [8.208, 7.593, 15.239], [5.643, 7.14, 6.141], [7.098, 10.354, 5.865], [5.027, 2.28, 10.435], [4.045, 8.299, 10.309], [0.276, 7.023, 7.469], [0.95, 0.592, 11.06], [7.396, 4.308, 13.812], [0.244, 3.063, 9.158], [8.124, 0.929, 5.204], [7.95, 7.041, 10.644], [0.736, 2.276, 18.463], [0.305, 1.887, 23.366], [0.306, 7.142, 23.364], [5.558, 3.04, 23.787], [8.711, 0.456, 14.375], [5.416, 3.387, 18.592], [9.059, 8.292, 23.788], [9.056, 9.727, 22.26], [0.146, 0.758, 19.657], [5.55, 9.966, 20.1], [2.05, 8.289, 23.79], [7.305, 7.143, 23.369], [7.305, 0.638, 21.779], [3.805, 0.638, 21.777], [2.056, 4.476, 22.267], [5.556, 8.291, 23.796], [9.056, 5.849, 23.737], [5.588, 4.698, 20.149], [5.539, 2.028, 20.108], [9.1, 7.224, 19.868], [5.58, 8.663, 18.437], [2.062, 8.786, 18.232], [7.238, 0.892, 19.677], [5.606, 9.292, 16.48], [7.309, 3.364, 21.972], [3.805, 5.889, 21.782], [0.308, 5.88, 21.784], [3.13, 6.108, 15.272], [0.307, 3.355, 21.975], [3.805, 7.14, 23.368], [5.552, 0.6, 23.734], [2.054, 9.725, 22.259], [3.892, 4.794, 18.184], [0.305, 8.604, 21.966], [2.058, 5.847, 23.738], [5.557, 4.48, 22.263], [8.654, 8.757, 16.297], [3.896, 0.749, 19.707], [5.526, 7.203, 19.928], [5.555, 9.728, 22.265], [9.059, 4.478, 22.266], [7.322, 6.033, 19.638], [7.274, 7.434, 18.165], [9.096, 4.734, 19.994], [2.11, 3.69, 18.046], [3.58, 2.29, 18.467], [2.053, 3.037, 23.795], [3.504, 0.35, 14.653], [3.806, 3.363, 21.978], [9.058, 9.937, 20.133], [2.053, 7.334, 19.733], [3.795, 6.186, 19.621], [1.999, 4.71, 20.006], [9.054, 0.597, 23.732], [3.806, 8.611, 21.979], [0.305, 0.63, 21.781], [7.12, 4.639, 18.056], [6.056, 1.282, 14.618], [7.304, 5.89, 21.784], [9.727, 3.179, 13.177], [9.037, 8.62, 18.38], [9.056, 3.039, 23.792], [5.554, 5.849, 23.737], [3.764, 9.958, 18.236], [7.306, 1.894, 23.362], [0.292, 6.069, 19.584], [7.305, 8.611, 21.978], [2.054, 0.595, 23.731], [3.804, 1.89, 23.363], [8.095, 2.476, 13.852], [2.022, 10.297, 20.077], [1.924, 8.612, 16.17], [9.141, 6.206, 15.433], [1.55, 10.162, 14.49], [9.1, 3.399, 18.005], [8.58, 9.919, 12.528], [8.939, 1.936, 19.599], [4.42, 8.095, 15.232], [0.937, 6.477, 15.944], [9.372, 5.301, 13.201], [6.74, 1.944, 17.916], [8.591, 8.166, 13.77], [6.866, 4.846, 15.748], [3.896, 7.502, 17.913], [8.324, 2.814, 15.94], [0.249, 9.957, 18.14], [0.4, 4.908, 17.815], [0.277, 7.427, 17.919], [7.276, 0.408, 16.197], [2.201, 3.856, 16.009], [4.871, 4.101, 15.681], [3.254, 4.06, 13.474], [7.392, 9.976, 18.256]]}, "structure_after_r2SCAN": {"cell_angstrom": [10.5, 10.5, 29.0], "elements": "O O O O O O Si O O O O Si O Si O O O O O O Si Si O O O Si O O Si Si O O Si O O O Si Si O O O Si O Si O Si O O O O O Si Si Si O O Si Si O Si O Si O Si O O O Si O O O Si O Hf Hf O O Hf O Hf Hf O O Hf O O Hf O O O O O Hf Hf Hf O O O O O O Hf O Hf O O O Hf O Hf O Hf Hf Hf O O Hf O O O O O O Hf O O O O O O O O Hf O O O Hf Hf O O Hf Hf O O O Ho Ho Ce O Ce Ho Ho O O Ho O O O O O Ho O O O O", "tags": "011100101001001010101011100101000010110010110100011001110010010011011101122211221122222221111111222122221222111221111121211112221121122121222111111111111111111111111", "positions_angstrom": [[5.513, 0.102, 5.517], [10.083, 0.676, 10.012], [0.74, 6.288, 13.437], [6.415, 6.98, 10.056], [1.048, 9.253, 6.28], [4.401, 6.578, 8.405], [4.351, 3.506, 9.625], [0.268, 1.223, 5.476], [4.563, 0.637, 12.18], [9.171, 1.807, 7.462], [7.974, 6.078, 5.348], [5.72, 1.169, 11.182], [6.774, 4.021, 6.326], [9.333, 6.546, 8.089], [5.868, 9.591, 13.761], [2.059, 8.61, 8.594], [8.221, 8.686, 10.891], [5.366, 3.629, 8.408], [9.193, 6.603, 9.667], [2.837, 3.448, 8.967], [5.164, 7.652, 9.332], [8.251, 4.642, 6.126], [4.346, 4.54, 10.89], [7.997, 6.154, 11.862], [7.04, 1.518, 12.048], [6.03, 10.327, 8.531], [4.247, 4.987, 6.363], [6.304, 0.107, 10.084], [10.263, 1.562, 8.614], [2.419, 8.565, 10.153], [8.074, 7.434, 7.535], [4.642, 2.486, 6.109], [9.298, 1.867, 5.842], [9.106, 3.44, 5.404], [0.293, 0.072, 12.518], [2.879, 0.58, 6.016], [4.856, 0.428, 13.75], [1.826, 7.098, 12.547], [4.71, 0.629, 7.99], [7.489, 8.835, 5.421], [1.673, 1.95, 11.028], [4.408, 0.924, 6.4], [2.341, 8.413, 13.333], [3.382, 4.497, 15.092], [7.22, 0.104, 7.477], [3.207, 4.724, 12.03], [5.75, 8.758, 8.294], [9.016, 5.047, 7.515], [2.831, 7.26, 6.46], [1.791, 4.424, 11.212], [2.054, 10.026, 10.678], [1.318, 0.357, 6.396], [1.547, 7.996, 7.187], [1.598, 3.251, 10.062], [3.252, 6.298, 12.405], [1.483, 7.519, 11.007], [7.268, 7.373, 6.101], [4.265, 6.544, 6.783], [6.579, 7.014, 14.717], [5.257, 3.793, 6.795], [1.049, 0.831, 7.933], [8.126, 7.568, 14.886], [5.643, 7.14, 6.141], [7.098, 10.354, 5.865], [4.884, 2.196, 10.335], [4.021, 8.276, 10.328], [0.276, 7.023, 7.469], [0.881, 0.544, 11.076], [7.113, 4.345, 13.658], [0.249, 3.051, 9.177], [8.124, 0.929, 5.204], [7.945, 7.108, 10.624], [0.274, 2.12, 18.245], [-0.206, 1.702, 23.088], [-0.205, 6.957, 23.086], [5.047, 2.855, 23.51], [8.352, 0.493, 14.364], [4.973, 3.244, 18.146], [8.548, 8.107, 23.511], [8.545, 9.542, 21.982], [-0.359, 0.578, 19.392], [5.024, 9.788, 19.821], [1.539, 8.104, 23.512], [6.794, 6.958, 23.091], [6.794, 0.453, 21.502], [3.294, 0.453, 21.5], [1.544, 4.291, 21.99], [5.045, 8.106, 23.519], [8.545, 5.664, 23.46], [5.09, 4.504, 19.843], [5.053, 1.859, 19.697], [8.58, 7.042, 19.593], [5.04, 8.435, 18.187], [1.572, 8.611, 18.061], [6.731, 0.712, 19.359], [5.138, 8.89, 16.182], [6.798, 3.179, 21.695], [3.294, 5.704, 21.504], [-0.202, 5.696, 21.507], [3.361, 6.15, 15.129], [-0.204, 3.17, 21.697], [3.294, 6.955, 23.091], [5.042, 0.415, 23.456], [1.543, 9.54, 21.981], [3.383, 4.666, 17.983], [-0.206, 8.42, 21.688], [1.547, 5.662, 23.461], [5.046, 4.295, 21.985], [8.22, 8.668, 16.073], [3.411, 0.603, 19.39], [5.063, 7.033, 19.693], [5.044, 9.543, 21.987], [8.548, 4.293, 21.989], [6.814, 5.838, 19.376], [6.758, 7.177, 17.826], [8.618, 4.555, 19.77], [1.64, 3.568, 17.862], [3.092, 2.13, 18.1], [1.542, 2.852, 23.518], [3.476, 0.013, 14.49], [3.295, 3.178, 21.7], [8.547, 9.737, 19.854], [1.498, 7.159, 19.601], [3.298, 6.016, 19.428], [1.497, 4.501, 19.763], [8.543, 0.412, 23.455], [3.295, 8.426, 21.702], [-0.206, 0.446, 21.503], [6.716, 4.445, 17.85], [5.734, 1.51, 14.552], [6.793, 5.705, 21.507], [9.414, 3.048, 13.0], [8.548, 8.439, 18.134], [8.545, 2.854, 23.515], [5.043, 5.664, 23.459], [3.299, 9.824, 17.907], [6.795, 1.709, 23.084], [-0.205, 5.922, 19.351], [6.794, 8.426, 21.7], [1.543, 0.41, 23.453], [3.293, 1.705, 23.086], [7.778, 2.507, 13.86], [1.54, 10.094, 19.777], [1.415, 8.434, 15.967], [8.991, 6.179, 15.198], [1.448, 9.96, 14.406], [8.692, 3.254, 17.87], [8.445, 10.043, 12.447], [8.447, 1.73, 19.371], [4.468, 7.94, 14.497], [0.736, 6.274, 15.807], [9.235, 5.145, 13.098], [6.364, 1.731, 17.548], [8.803, 8.272, 13.598], [6.71, 4.918, 15.622], [3.28, 7.349, 17.863], [8.111, 3.159, 15.781], [-0.276, 9.792, 17.887], [-0.05, 4.758, 17.587], [-0.168, 7.262, 17.693], [6.761, 0.012, 15.909], [1.91, 4.163, 15.811], [4.702, 3.917, 15.875], [3.365, 3.994, 13.49], [6.846, 9.726, 17.996]]}, "notes_on_the_results": {"known_limit": "Where our DFT code holds a lanthanide's 4f shell in the core, it uses pslibrary's PAW files with an added f projector. That projector was set by agreement with VASP, so a repeat in VASP isn't wholly independent. "}, "run_times": ["melt and quench of 2 cells with the learned potential PET-MAD, 64 runs (165 atoms): 2,097 to 5,542 s each on 4 vCPUs (AMD EPYC, Intel Xeon).", "r²SCAN relaxation in our DFT code, 128 runs (165 atoms): 341 to 6,477 s each on 16 vCPUs (AMD EPYC, Intel Xeon).", "HSE06 single point in our DFT code, 4 runs (165 atoms): 601 to 777 s each on 16 vCPUs (AMD EPYC)."]}